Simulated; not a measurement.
{"formula": "CdInPS", "space_group": "R3m", "property": "surface energy and band edges", "of": {"face": "(1 1 -2 0)", "termination": "CdInPS, with CdInPS at 2.07 Å beneath it as cut"}, "method": {"name": "r²SCAN+rVV10 on a slab, with HSE06 for the band edges that are marked so", "program": "dft", "known_error": "In our tests on ten faces, ionisation energies were on average 0.4 eV off in HSE06 and 0.8 in r²SCAN, and up to 1.1 and 1.7 too low (MgO), and seven faces' affinities 0.3 and 0.4 eV off on average, and up to 0.9 and 1.2; the surface energy is untested."}, "notes": ["The cut breaks 4.1 Cd–S (2.57 Å) and 4.1 In–P (2.52 Å) bonds per nm², for the two new faces together.", "The slab is bare and stoichiometric. A learned potential (PET-OMat) chose its cut and starting positions, from which r²SCAN+rVV10 relaxed it, with its middle held. A reconstruction may have been missed.", "The remaining notes are on the crystal's structure and ground state.", "The gap in r²SCAN+rVV10 is typically 20 to 30% too narrow, by our tests."], "structure": {"cell": {"a": 4.148, "c": 20.371}, "sites": [["Cd", "3a", 0, 0, 0], ["In", "3a", 0, 0, 0.4966], ["P", "3a", 0, 0, 0.1242], ["S", "3a", 0, 0, 0.6208]], "relaxed_in": "r²SCAN+rVV10", "starting_structure": "a calculated one, made by putting other elements into a structure from the Materials Project or the Crystallography Open Database and relaxing it with the learned potential PET-OMat", "slab": {"atoms": 40, "thickness_A": 20.7, "surface_cell": {"a": 7.18, "b": 7.2, "gamma": 70.6}}}, "values": {"surface_energy_J_per_m2": 0.7, "ionisation_energy_eV": 5.65, "electron_affinity_eV": 4.51, "ionisation_energy_hse06_eV": 5.88, "electron_affinity_hse06_eV": 4.3, "gap_at_face_eV": 1.14, "tensile_surface_stress_averaged_over_directions_N_per_m": 0.3, "outer_atoms_move_out_from_slab_middle_A": {"Cd": -0.44, "In": -0.46, "P": 0.3, "S": 0.07}}, "ground_state": {"method": "r²SCAN+rVV10", "program": "dft", "energy_above_hull_meV_per_atom": 12, "magnetic_order": "none"}, "run_times": {"this_property": ["The learned potential PET-OMat, first guess at the structure, which DFT may not use (4 atoms): 14 s on 4 vCPUs (Intel Xeon).", "The learned potential PET-OMat, screening and relaxations of candidate slabs, 3 runs (at most 128 atoms): from 22 s (1 face) to 1.9 min (12 faces) on 16 vCPUs, summing to 3.0 min.", "r²SCAN+rVV10 relaxation in a fixed cell, 7 runs (cell with vacuum): from 17 s (16 atoms, 16 k-points, 6 steps) to 49 s (24 atoms, 36 k-points, 6 steps) on 16 vCPUs (AMD EPYC), summing to 3.9 min.", "r²SCAN+rVV10 single point, 12 runs: from 17 s (28 atoms, 9 k-points, cell with vacuum) to 3.5 min (24 atoms, 112 k-points, cell with vacuum) on 16 vCPUs (AMD EPYC), summing to 12 min.", "r²SCAN+rVV10 single point, 9 runs: from 7 s (4 atoms, 108 k-points) to 76 s (4 atoms, 2,128 k-points) on 4 vCPUs (AMD EPYC), summing to 3.4 min.", "r²SCAN+rVV10 single point with band energies, 3 runs (cell with vacuum): from 53 s (40 atoms, 9 k-points, bands at 20 k-points) to 97 s (24 atoms, 112 k-points, bands at 32 k-points) on 16 vCPUs (AMD EPYC), summing to 3.8 min.", "r²SCAN+rVV10 single point with band energies, 2 runs (4 atoms, bands at 1 k-point): 6 s (64 k-points) and 7 s (196 k-points) on 4 vCPUs (AMD EPYC).", "HSE06 single point (4 atoms, 196 k-points): 8 s on 16 vCPUs (AMD EPYC).", "HSE06 single point, 3 runs (cell with vacuum): from 4.5 min (28 atoms, 4 k-points) to 10 min (28 atoms, 6 k-points) on 16 vCPUs (AMD EPYC), summing to 22 min.", "Together these used 12 vCPU-hours.", "These runs were for 4 cuts of its faces together."]}}